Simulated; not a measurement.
{"formula": "Ag3AuS2", "space_group": "R32", "property": "infrared spectrum", "method": {"name": "r²SCAN, from the harmonic vibrations at Γ and the Born charges", "program": "dft", "known_error": "In our tests of r²SCAN on 200 measured infrared and Raman lines of 41 crystals, half of the frequencies were within 1.6% and nine in ten within 7%, soft ones worst, but no intensity was compared with a measurement."}, "notes": ["By symmetry, the optical modes are 2A1, seen in Raman spectra alone; 3A2, seen in infrared spectra alone; and 5E, seen in both Raman and infrared spectra.", "Only a few kinds of bond are examined in naming a mode's motion, so it may also stretch others.", "The lines are at their harmonic, transverse frequencies. Stability away from Γ wasn't calculated. Intensities are areas, averaged over directions and for a mole of the formula as it's written. A relative one has the largest as 100, and is null where symmetry forbids the line. Brackets give the direction of the field that is absorbed. Only the main shares of the kinetic energy are given.", "The values leave out spin–orbit coupling.", "The remaining notes are on the crystal's structure and ground state.", "r²SCAN puts Cu's and Ag's filled d levels too high, so such a compound's gap is typically 0.6 to 1.1 eV too narrow, and can close."], "structure": {"cell": {"a": 7.601, "c": 8.554}, "sites": [["Ag", "9d", 0.6073, 0, 0], ["Au", "3a", 0, 0, 0], ["S", "6c", 0, 0, 0.2686]], "relaxed_in": "r²SCAN", "starting_structure": "a calculated one from the Alexandria database"}, "values": {"infrared_active_lines": 8, "strongest_line_cm-1": 341, "its_intensity_km_per_mol": 192, "total_intensity_km_per_mol": 535, "highest_polar_longitudinal_frequency_cm-1": 353, "lines": [{"frequency_cm-1": 33, "symmetry": "E (⊥ c)", "relative_intensity": 19, "raman_active": true, "kinetic_energy": "Ag 88%"}, {"frequency_cm-1": 46, "symmetry": "A2 (∥ c)", "relative_intensity": 9, "raman_active": false, "kinetic_energy": "Ag 52%, Au 37%"}, {"frequency_cm-1": 54, "symmetry": "A1", "relative_intensity": null, "raman_active": true, "kinetic_energy": "Ag 100%"}, {"frequency_cm-1": 76, "symmetry": "E (⊥ c)", "relative_intensity": 1, "raman_active": true, "kinetic_energy": "Ag 58%, Au 39%"}, {"frequency_cm-1": 93, "symmetry": "E (⊥ c)", "relative_intensity": 3, "raman_active": true, "kinetic_energy": "Ag 75%, Au 23%"}, {"frequency_cm-1": 163, "symmetry": "A2 (∥ c)", "relative_intensity": 0, "raman_active": false, "kinetic_energy": "Ag 91%"}, {"frequency_cm-1": 276, "symmetry": "E (⊥ c)", "relative_intensity": 75, "raman_active": true, "kinetic_energy": "S 96%", "motion": "stretches Ag–S"}, {"frequency_cm-1": 320, "symmetry": "E (⊥ c)", "relative_intensity": 70, "raman_active": true, "kinetic_energy": "S 80%, Ag 20%", "motion": "stretches Ag–S"}, {"frequency_cm-1": 338, "symmetry": "A1", "relative_intensity": null, "raman_active": true, "kinetic_energy": "S 100%", "motion": "stretches Au–S"}, {"frequency_cm-1": 341, "symmetry": "A2 (∥ c)", "relative_intensity": 100, "raman_active": false, "kinetic_energy": "S 78%, Au 20%", "motion": "stretches Au–S"}]}, "ground_state": {"method": "r²SCAN", "program": "dft", "energy_above_hull_meV_per_atom": 21, "magnetic_order": "none"}, "notes_on_the_results": {"notes": ["The Born charges, as means over directions and each element's atoms, are 1.00 for Ag, 0.04 for Au and −1.51 for S. A line's dipole needn't follow from the mean Born charges, since their principal values run from 0.58 to 1.27 for Ag and from −0.70 to 1.52 for Au.", "The remaining notes are on the crystal's structure and ground state.", "Another structure of this formula, one from the Materials Project in space group I4_132, lies 15 meV per atom below the crystal."]}, "run_times": {"this_property": ["r²SCAN DFPT Γ-point phonons, permittivity and Born charges with their ground state (6 atoms, 5×5×5 k-mesh, further k-points of its own for the field's response): 28 s on 16 vCPUs (AMD EPYC).", "r²SCAN DFPT Γ-point phonons with their ground state (6 atoms, 500 k-points): 37 s on 16 vCPUs (AMD EPYC).", "Together these used 17 vCPU-minutes."]}}